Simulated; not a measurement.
{"title": "HF breaking the Si–Si back bond of (*Si)₂(*SiF)SiF, on Si(100)-(2×1), with one F on each dimer atom (doped with As)", "sort": "cleavage of a back bond", "process": "chemical etching, by neutral molecules or atoms in a vacuum, with no ions, light or solvent", "equation": "(*Si)₂(*SiF)SiF + HF(g) → (*Si)(*SiF)SiF₂ + *SiH", "notation": "A star marks an atom that is bound to the rest of the solid, a dot a dangling bond, and (g) one molecule or atom in the gas.", "surface": "Si(100)-(2×1), with one F on each dimer atom. As took the place of one Si atom below the surface, two bonds from the reacting atom. The cell is neutral.", "molecules": ["HF, hydrogen fluoride"], "series": [{"series": "A molecule breaks one of a surface atom's bonds (the proton's relay: none; the surface: Si(100)-(2×1), with one F on each dimer atom; the site: 1; the bond: to *Si (a back bond); the atom's end groups: F; the atom's bonds to the solid: 3; the dopant: As)", "what_changes": "the etchant", "here": "HF"}, {"series": "A molecule breaks one of a surface atom's bonds (the etchant: HF; the proton's relay: none; the surface: Si(100)-(2×1), with one F on each dimer atom; the site: 1; the atom's end groups: F; the atom's bonds to the solid: 3; the dopant: As; the kind of bond: one to the solid)", "what_changes": "the bond", "here": "to *Si (a back bond)"}, {"series": "A molecule breaks one of a surface atom's bonds (the etchant: HF; the proton's relay: none; the surface: Si(100)-(2×1), with one F on each dimer atom; the site: 1; the bond: to *Si (a back bond); the atom's end groups: F; the atom's bonds to the solid: 3)", "what_changes": "the dopant", "here": "As"}, {"series": "A molecule breaks one of a surface atom's bonds (the etchant: HX; the proton's relay: none; the surface: Si(100)-(2×1), with one X on each dimer atom; the site: 1; the bond: to *Si (a back bond); the atom's end groups: X; the atom's bonds to the solid: 3; the dopant: As)", "what_changes": "the halogen X", "here": "F"}], "method": {"slab": "The slab was cut from the bulk crystal, with 7 atomic layers and an H-capped back. The lowest 2 layers and their H are held. For this record DFT relaxed all but the 32 held atoms of the slab's 80 (Si₅₅AsH₁₆F₈), in a periodic cell of 10.87 by 10.87 Å at 90° (1.18 nm²) that is 25 Å high. The cell's sides and the held atoms' places were set beforehand, with our DFT code, another plane-wave PAW code.", "dft": "Plane-wave PAW DFT in VASP 6.6.1, with a cutoff of 500 eV, a 2×2 mesh of k-points shifted from Γ by 0.5 and 0.5 of a step, Gaussian smearing of 0.01 eV and a dipole correction. Each gas is one molecule in a box, at the same cutoff. The PAW datasets are VASP's As_GW, F_GW_new, H_GW and Si, whose projectors are applied in real space on slabs. Structures were converged on r²SCAN+rVV10's own forces, to 0.03 eV/Å unless a doubt says otherwise, by our optimiser, in which a learned potential only chooses the next point. Each energy is then a single point from a fresh start, with its total moment held at a whole number. Where a closed shell on a slab had orbitals that polarise easily, or a narrow gap, a start with opposed moments was tried too, and a triplet if that won, if the gap was narrow or, in r²SCAN+rVV10, if one atom had filled and empty levels close together. A molecule with a small gap was tried at other total moments. Other methods began from r²SCAN+rVV10's moments, and on a slab kept an open shell's total. The lowest state is given, and that search can miss a lower one. The values in HSE06-D3(BJ), rev-vdW-DF2 and RPBE are such single points on r²SCAN+rVV10's structures, and not those methods' own minima or saddles. RPBE has no dispersion term, so can put a state that dispersion binds, as it does a large adsorbed molecule, far too high. Short launches in RPBE start each run, seed its spins, and print the charges of r²SCAN+rVV10's orbitals, which they then hold still. Their energies and forces, of which VASP can warn, aren't used. HSE06's exact exchange is on VASP's coarser grid (PRECFOCK = Fast), which by an estimate puts about 1% of such cases off by 0.02 to 0.05 eV, or over 10% of a small value.", "search": "Paths were searched with the potential PET-MAD (PET-MAD-S 1.6, learned from r²SCAN without spin), with D3(BJ) added. From 2 choices of reacting atoms it relaxed 98 poses with the bonds half made, tried to climb from 4 of them to saddles, and drove the bonds from 10 other starts, and found 14 paths, repeats included. 4 of the lowest paths were then tried in DFT. The record gives one that runs downhill from the gas if there is one, and otherwise the lowest, preferring those without side reactions. Each saddle has a negative curvature in DFT, and was followed down on both sides. A lower path, or another reaction altogether, may exist. Any barrier between the gas and the path's start wasn't searched for in DFT. Beside those counts, a second search from 24 new starts, with another learned potential, offered DFT one further path. The path that is given came from it. The lowest product was also sought by a second search, from new starts.", "zero_point_terms": "They are harmonic, from the vibrations of 10 atoms at and around the reacting bonds, with all the others held. DFT's are from central differences of 0.03 Å, which soften the turning of an X–H, so that a free H₂'s or HF's reads up to about 200i cm⁻¹. "}, "known_errors": ["Where 17 saddles from the same search were set against experiments, mostly for small molecules on silicon and metals, r²SCAN+rVV10's energy from the gas was off by 0.38 eV on average (70% of their mean size), and too low in 16. Against seven measured activation energies of eliminations from silanes, halodisilanes and germanes in the gas, r²SCAN+rVV10 with zero-point terms was off by 0.18 eV on average (8%), and missed our mark on the changes between like reactions (0.28 eV off, or about 100% of their mean size). On those molecules ωB97M-V (7%) and CCSD(T) (5%) met our marks. The highest step of one atom's removal didn't predict the measured activation energies of eight whole etches of Si and SiO₂, and missed our mark. Three of those, all by halogens or their atoms, had a stage for which no path to a stable product was found, and the other five were off by 0.8 eV on average (about 80%). These checks, and any counts of repeated searches, are from calculations in our DFT code, another code. The quickest 26 of 28 steps that were searched afresh in both codes had the same sort of outcome, though in one a search found only a part of the path. Their r²SCAN+rVV10 barriers and other energies differed by a mean 0.018 eV (under 2%), and by at most 0.05 eV but for two reaction energies (0.13 and 0.28 eV), whose searches probably found different products. The other 2 weren't compared.", "In a random 44 steps with a whole barrier, a harder search from another seed moved that by a mean 0.04 eV (3%), and lowered no highest saddle by over 0.05 eV, but in two it found only a barrier 0.3 or 0.5 eV (5 or 48%) higher. Of eight with a partial or stray path, it lowered one by 1.05 eV (75% of those barriers' mean). Of 11 with no barrier, it gave a saddle in one. ", "Energies are electronic ones, extrapolated to no smearing, with no zero-point, thermal or entropy terms and no spin–orbit coupling. They hold for this slab and coverage, and the slab's size wasn't varied for this case.", "One dopant atom in so small a slab is very heavy doping (about 2% of its Si atoms), with no depletion layer. Where its carrier leaves the band for the reacting site, the k-mesh is coarse: in our DFT code a finer one lowered two such barriers on B-doped Si by 0.09 eV (6%). "], "doubts": ["Some of these results are doubtful; see the notes after them."], "reacting_bonds": {"mechanism_searched": "The reacting Si atom gains F, and the Si atom from which it parts gains H.", "site_and_mechanism": "directly", "bonds_to_form": ["Si49–F81", "Si41–H82"], "bonds_to_break": ["F81–H82", "Si49–Si41"]}, "outcome": "One saddle was found on the path.", "values": [{"quantity": "barrier", "definition": "The energy of the saddle less that of the path's start.", "eV": {"r²SCAN+rVV10": 1.62, "HSE06-D3(BJ)": 1.76, "rev-vdW-DF2": 1.54, "RPBE": 1.58}, "agreement": "The slab's 3 methods with dispersion span 0.22 eV, or 14% of r²SCAN+rVV10's value.", "zero_point_term_to_add_eV": {"r²SCAN+rVV10": -0.1}}, {"quantity": "saddle's energy from the gas", "definition": "The energy of the saddle less that of the reactants apart. It's negative where the saddle lies below the gas's level.", "eV": {"r²SCAN+rVV10": 1.17, "HSE06-D3(BJ)": 1.42, "rev-vdW-DF2": 1.17, "RPBE": 1.56}, "agreement": "The slab's 3 methods with dispersion agree on the sign, and span 0.25 eV, or 21% of r²SCAN+rVV10's value. RPBE, without dispersion, has the same sign as r²SCAN+rVV10.", "zero_point_term_to_add_eV": {"r²SCAN+rVV10": -0.05}}, {"quantity": "reverse barrier", "definition": "The energy of the saddle less that of the path's end.", "eV": {"r²SCAN+rVV10": 1.93, "HSE06-D3(BJ)": 1.93, "rev-vdW-DF2": 1.78, "RPBE": 1.77}, "agreement": "The slab's 3 methods with dispersion span 0.15 eV, or 8% of r²SCAN+rVV10's value.", "zero_point_term_to_add_eV": {"r²SCAN+rVV10": -0.08}}, {"quantity": "adsorption energy", "definition": "The energy of the path's start less that of the reactants apart. It's negative where the gas binds, before it reacts. Only places near the reacting sites were searched.", "eV": {"r²SCAN+rVV10": -0.45, "HSE06-D3(BJ)": -0.34, "rev-vdW-DF2": -0.38, "RPBE": -0.02}, "agreement": "The slab's 3 methods with dispersion agree on the sign, and span 0.11 eV, or 24% of r²SCAN+rVV10's value.", "zero_point_term_to_add_eV": {"r²SCAN+rVV10": 0.05}}, {"quantity": "reaction energy", "definition": "The energy of the path's end less that of the reactants apart. It's negative where the step releases energy. The product is the minimum in which this path ends, and may not be the lowest.", "eV": {"r²SCAN+rVV10": -0.77, "HSE06-D3(BJ)": -0.51, "rev-vdW-DF2": -0.61, "RPBE": -0.21}, "agreement": "The slab's 3 methods with dispersion agree on the sign, and span 0.26 eV, or 34% of r²SCAN+rVV10's value. RPBE, without dispersion, has the same sign as r²SCAN+rVV10.", "zero_point_term_to_add_eV": {"r²SCAN+rVV10": 0.02}}], "rate_constants": {"about": "log₁₀ of rates in s⁻¹ over one saddle at one site, by harmonic transition-state theory. Each takes its method's energies, and r²SCAN+rVV10's quantum vibrations of the atoms that the zero-point terms cover, with those under 50 cm⁻¹ raised to that. The spread is that of the methods with dispersion. It isn't the whole error, since tunnelling, other paths, anharmonic motion and the other atoms' entropy are left out. None is given where a barrier is too low for the theory, or from a molecule that the method binds by under 3kT. They haven't been checked against measurements, and aren't rates of growth or etching.", "tables": [{"of": "From the gas over the saddle. It's for a free site and an ideal gas at 1 Torr, and holds while adsorbed molecules mostly desorb again. None is given where they would mostly fill the site.", "rates": [{"celsius": 25, "log10_per_second": {"r²SCAN+rVV10": -15.5, "HSE06-D3(BJ)": -19.8, "rev-vdW-DF2": -15.5, "RPBE": -22.2}, "spread_in_decades": 4.3}, {"celsius": 250, "log10_per_second": {"r²SCAN+rVV10": -7.5, "HSE06-D3(BJ)": -10.0, "rev-vdW-DF2": -7.5, "RPBE": -11.3}, "spread_in_decades": 2.5}, {"celsius": 600, "log10_per_second": {"r²SCAN+rVV10": -3.1, "HSE06-D3(BJ)": -4.6, "rev-vdW-DF2": -3.1, "RPBE": -5.4}, "spread_in_decades": 1.5}]}, {"of": "From the path's start over the saddle. The molecule can desorb instead, so this doesn't rank gases by how readily they react.", "rates": [{"celsius": 25, "log10_per_second": {"r²SCAN+rVV10": -13.2, "HSE06-D3(BJ)": -15.7, "rev-vdW-DF2": -11.9, "RPBE": null}, "spread_in_decades": 3.8}, {"celsius": 250, "log10_per_second": {"r²SCAN+rVV10": -2.2, "HSE06-D3(BJ)": -3.7, "rev-vdW-DF2": -1.5, "RPBE": null}, "spread_in_decades": 2.2}, {"celsius": 600, "log10_per_second": {"r²SCAN+rVV10": 3.6, "HSE06-D3(BJ)": 2.7, "rev-vdW-DF2": 4.0, "RPBE": null}, "spread_in_decades": 1.3}]}, {"of": "Backwards from the path's end over the saddle.", "rates": [{"celsius": 25, "log10_per_second": {"r²SCAN+rVV10": -18.6, "HSE06-D3(BJ)": -18.6, "rev-vdW-DF2": -15.9, "RPBE": -15.8}, "spread_in_decades": 2.7}, {"celsius": 250, "log10_per_second": {"r²SCAN+rVV10": -4.9, "HSE06-D3(BJ)": -4.9, "rev-vdW-DF2": -3.3, "RPBE": -3.3}, "spread_in_decades": 1.6}, {"celsius": 600, "log10_per_second": {"r²SCAN+rVV10": 2.5, "HSE06-D3(BJ)": 2.5, "rev-vdW-DF2": 3.4, "RPBE": 3.4}, "spread_in_decades": 0.9}]}]}, "notes": ["A separate search over sites and conformers found no product of this equation alone that lies more than 0.05 eV below this path's.", "HSE06-D3(BJ)'s values, and any that build on them, are less sure for the surface before the step, the path's start, the saddle and the path's end, where r²SCAN+rVV10's gap is under 0.3 eV, since exact exchange on so few k-points can open a false gap."], "states": {"about": "All of these are r²SCAN+rVV10's, unless a key names another method. An atom's number is its place in the cell, and a bonded neighbour is any atom within about 1.3 times the sum of the covalent radii, which at a saddle can be a mere contact. Energies count from the surface before the step, with any arriving gas far away. An imaginary wavenumber is from DFT's curvature along a direction that the optimiser's model gave, so its size is roughly a lower limit. Stiff vibrations are the harmonic ones above 1300 cm⁻¹, of the atoms around the reacting bonds alone. An atom's moment is that within its Voronoi cell. A slab's gap and edges are those of the whole thin slab at its k-points, surface states and underside included, so they aren't the material's own. Those points omit Γ, so they can overstate even the slab's gap, and serve only to compare states. Where a molecule has no bound empty level, its LUMO is a state of its box. The dipole is the whole cell's, and is positive where its positive end is on top. Bader's charges are left out where their basins were doubtful, and on a slab with covalent bonds between like atoms, where their signs can mislead. Hirshfeld's are on another scale, and are usually several times smaller. ", "in_order": [{"state": "the surface before the step", "is": "a minimum", "lengths_Å": {"Si49–Si41": 2.35}, "bonded_neighbours_Å": {"Si41": "Si50 2.35, Si49 2.35, Si34 2.36, As37 2.41", "Si49": "F73 1.60, Si48 2.34, Si41 2.35, Si52 2.41"}, "hirshfeld_charges_e": {"Si41": 0.02, "Si49": 0.18}, "moments_muB": {"cell": 1.0}, "gap_eV": {"r²SCAN+rVV10": 0.0, "HSE06-D3(BJ)": 0.0}, "dipole_e_Å": -1.04}, {"state": "the arriving gas", "is": "a molecule of HF", "lengths_Å": {"F81–H82": 0.92}, "stiff_vibrations_per_cm": [4055], "bonded_neighbours_Å": {"F81": "H82 0.92", "H82": "F81 0.92"}, "hirshfeld_charges_e": {"F81": -0.22, "H82": 0.22}, "homo_lumo_gap_eV": {"r²SCAN+rVV10": 9.72, "HSE06-D3(BJ)": 10.73}}, {"state": "the path's start", "is": "a minimum", "energy_eV": -0.45, "lengths_Å": {"Si49–F81": 3.45, "Si41–H82": 3.19, "F81–H82": 0.93, "Si49–Si41": 2.35}, "stiff_vibrations_per_cm": [3826], "bonded_neighbours_Å": {"Si41": "Si50 2.35, Si49 2.35, Si34 2.36, As37 2.41", "Si49": "F73 1.60, Si48 2.34, Si41 2.35, Si52 2.40", "F81": "H82 0.93", "H82": "F81 0.93"}, "hirshfeld_charges_e": {"Si41": 0.03, "Si49": 0.18, "F81": -0.16, "H82": 0.19}, "moments_muB": {"cell": 1.0}, "gap_eV": {"r²SCAN+rVV10": 0.0, "HSE06-D3(BJ)": 0.0}, "dipole_e_Å": -0.87}, {"state": "the saddle", "is": "a saddle", "energy_eV": 1.17, "lengths_Å": {"Si49–F81": 1.88, "Si41–H82": 1.95, "F81–H82": 1.06, "Si49–Si41": 2.78}, "angles_deg": {"H82–F81–Si49": 88, "Si41–Si49–F81": 74, "F81–H82–Si41": 148, "Si49–Si41–H82": 50}, "imaginary_wavenumber_per_cm": 449, "stiff_vibrations_per_cm": [1756], "bonded_neighbours_Å": {"Si41": "Si50 2.35, Si34 2.36, Si49 2.78, As37 2.43", "Si49": "F73 1.63, F81 1.88, Si48 2.34, Si52 2.40, Si41 2.78", "F81": "H82 1.06, Si49 1.88", "H82": "F81 1.06"}, "hirshfeld_charges_e": {"Si41": -0.03, "Si49": 0.24, "F81": -0.06, "H82": 0.1}, "moments_muB": {"cell": 1.0}, "gap_eV": {"r²SCAN+rVV10": 0.0, "HSE06-D3(BJ)": 0.02}, "dipole_e_Å": -1.01}, {"state": "the path's end", "is": "a minimum", "energy_eV": -0.77, "lengths_Å": {"Si49–F81": 1.59, "Si41–H82": 1.49, "F81–H82": 2.32, "Si49–Si41": 3.52}, "stiff_vibrations_per_cm": [2103], "bonded_neighbours_Å": {"Si41": "H82 1.49, Si34 2.33, Si50 2.34, As37 2.38", "Si49": "F81 1.59, F73 1.61, Si52 2.39, Si48 2.39", "F81": "Si49 1.59", "H82": "Si41 1.49"}, "hirshfeld_charges_e": {"Si41": 0.09, "Si49": 0.34, "F81": -0.17, "H82": -0.09}, "moments_muB": {"cell": 1.0}, "gap_eV": {"r²SCAN+rVV10": 0.0, "HSE06-D3(BJ)": 0.0}, "dipole_e_Å": -1.05}]}, "structures": {"about": "Positions in Å of the reacting groups and the atoms that hold them, with the vacuum along +z. The minima and saddles are r²SCAN+rVV10's. The slab is periodic in its plane, so two bonded atoms may be printed a cell apart.", "the path's start": "Si34 2.71 8.16 12.44; As37 5.43 5.43 12.20; Si41 4.11 6.75 13.73; Si48 1.41 4.02 13.71; Si49 3.23 4.90 14.88; Si50 5.96 7.64 14.86; Si52 4.93 3.21 14.87; F73 2.88 5.30 16.40; F81 2.87 8.17 15.95; H82 3.60 8.19 16.53", "the saddle": "Si34 2.74 8.16 12.45; As37 5.39 5.43 12.25; Si41 4.05 6.74 13.80; Si48 1.38 4.01 13.72; Si49 3.11 4.55 15.21; Si50 5.95 7.67 14.85; Si52 5.04 3.16 14.91; F73 2.65 3.67 16.51; F81 2.91 6.02 16.37; H82 3.31 6.62 15.60", "the path's end": "Si34 2.70 8.23 12.36; As37 5.45 5.44 12.16; Si41 4.16 6.87 13.56; Si48 1.40 3.96 13.85; Si49 3.02 4.22 15.59; Si50 5.92 7.64 14.90; Si52 5.03 3.08 14.95; F73 2.55 3.19 16.73; F81 3.13 5.60 16.39; H82 3.28 5.78 14.08"}, "notes_on_the_results": {"doubts": ["In the surface before the step, the path's start, the saddle and the path's end the slab has no gap over its k-points, as where a carrier spreads through it, so its total moment is only the one that was imposed. "]}, "run_times": ["r²SCAN+rVV10 relaxation in VASP, with the learned potential PET-MAD choosing the steps (80 atoms): 1,385 s on 16 vCPUs (AMD EPYC).", "r²SCAN+rVV10 single point in VASP, after a rough start in RPBE, 12 runs (80 to 82 atoms): 361 to 641 s each on 32 vCPUs (AMD EPYC).", "search for the step's paths with the learned potential PET-MAD and D3(BJ) (82 atoms): 417 s on 16 vCPUs (AMD EPYC).", "starts for a second search with the learned potential PET-MAD and D3(BJ) (82 atoms): 291 s on 8 vCPUs (AMD EPYC).", "searches for saddles and their ends with a learned potential, and not DFT (82 atoms): 48 s on one shared H100.", "single points on a second search's paths with the learned potential PET-MAD and D3(BJ) (82 atoms): 36 s on 4 vCPUs (AMD EPYC).", "r²SCAN+rVV10 relaxation in VASP, with the learned potential PET-MAD choosing the steps, 8 runs (80 to 82 atoms): 336 to 1,321 s each on 32 vCPUs (AMD EPYC, Intel Xeon).", "r²SCAN+rVV10 relaxation of a molecule in VASP, with the learned potential PET-MAD choosing the steps (2 atoms): 112 s on 8 vCPUs (AMD EPYC).", "r²SCAN+rVV10 single point of a molecule in VASP, after a rough start in RPBE (2 atoms): 94 s on 8 vCPUs (AMD EPYC).", "r²SCAN+rVV10 search for saddles and their ends in VASP, with the learned potential PET-MAD choosing the steps (82 atoms): 11,444 s on 32 vCPUs (AMD EPYC).", "search for the lowest product with the learned potential PET-MAD and D3(BJ) (82 atoms): 134 s on 16 vCPUs (Intel Xeon).", "first guesses at the step's saddles with the learned potential PET-MAD and D3(BJ) (82 atoms): 433 s on 16 vCPUs (AMD EPYC).", "relaxations with a learned potential, and not DFT (82 atoms): 26 s on one shared H100.", "checks of the proposed structures with the learned potential PET-MAD and D3(BJ) (82 atoms): 26 s on 8 vCPUs (AMD EPYC).", "rev-vdW-DF2 single point of a molecule in VASP, after a rough start in RPBE (2 atoms): 34 s on 8 vCPUs (AMD EPYC).", "RPBE single point of a molecule in VASP, after a rough start in RPBE (2 atoms): 20 s on 8 vCPUs (AMD EPYC).", "HSE06-D3(BJ) single point of a molecule in VASP, after a rough start in RPBE (2 atoms): 30 s on 8 vCPUs (AMD EPYC).", "rev-vdW-DF2 single point in VASP, after a rough start in RPBE, 4 runs (80 to 82 atoms): 205 to 326 s each on 32 vCPUs (AMD EPYC, Intel Xeon).", "RPBE single point in VASP, after a rough start in RPBE, 4 runs (80 to 82 atoms): 172 to 258 s each on 32 vCPUs (AMD EPYC, Intel Xeon).", "HSE06-D3(BJ) single point in VASP, after a rough start in RPBE, 4 runs (80 to 82 atoms): 1,121 to 1,596 s each on 32 vCPUs (AMD EPYC, Intel Xeon).", "r²SCAN+rVV10 force constants by finite differences in VASP, 4 runs (80 to 82 atoms): 5,595 to 14,598 s each on 32 vCPUs (AMD EPYC, Intel Xeon).", "r²SCAN+rVV10 force constants by finite differences in VASP (2 atoms): 263 s on 8 vCPUs (AMD EPYC)."]}